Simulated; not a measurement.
{"formula": "Mg4TeSe2S", "space_group": "P-4m2", "property": "point defect", "of": {"defect": "N on S's site"}, "method": {"name": "r²SCAN+rVV10 supercell at one k-point, searched from several starting structures in PBEsol, corrected for its size, and set against HSE06's band edges", "program": "VASP 6.6.1, with our DFT code for the band edges and the permittivity, and pydefect 0.10.1 for the correction", "known_error": "Twenty-four acceptors' levels were 0.26 eV from measured ones on average, and mostly too deep, and localised holes were up to 0.8 eV too deep; formation energies were 0.5 eV off for Schottky and Frenkel pairs, nearly all in halides, and a like calculation of neutral oxygen vacancies was 0.8 eV off."}, "notes": ["Charges from +1 to −1 were calculated, in a supercell of 48 atoms whose images lie 9.5 Å apart. There, at one mean-value k-point, away from Γ, VASP relaxed nine defect structures with PBEsol, and then, with r²SCAN+rVV10, the best at each charge that the defect held. A relaxation stops, often at its first step in the second functional, once it is predicted to gain under 4 meV more in the first or 8 meV in the second, and that gain is counted. One that runs out of steps may have up to 50 meV left. The size correction (after Kumagai and Oba) uses a static permittivity of 6.8 to 6.9 by axis.", "The remaining notes are on the crystal's structure and ground state.", "The gap in r²SCAN+rVV10 is typically 20 to 30% too narrow, by our tests."], "caution": "Some of these results are doubtful; see the notes after them.", "values": {"host_band_gap_eV": 2.86, "stable_charges": [0, -1], "further_charges_may_be_stable": true, "transition_levels": [{"charges": "0/-1", "above_valence_band_eV": 0.62, "below_conduction_band_eV": 2.25, "kind": "hole localised at the defect"}], "formation_energy_with_fermi_level_at_valence_band_top_eV": {"0": 1.89, "-1": 2.51}, "formation_energy_with_fermi_level_in_mid_gap_eV": 1.08, "growth_for_these_energies": {"favours_the_defect": "most", "chemical_potentials_from_elements_at_0_K_eV": {"N": -1.03, "S": -2.48}, "in_equilibrium_with": ["the phases into which the crystal would decompose, in its place", "N₂ gas at 1000 K and 1 bar", "solid MgS from the Materials Project", "solid Mg₃N₂ from the Materials Project"]}, "unpaired_electrons": {"0": 1, "-1": 0}, "capture_of_a_carrier": {"charge_before": 0, "captures": "electron", "zero_phonon_line_eV": 2.25, "relaxation_energy_eV": 0.66, "mean_phonon_energy_meV": 38, "huang_rhys_factor": 17.4, "classical_barrier_to_nonradiative_capture_eV": 0.96, "emission_peak_if_radiative_eV": 1.59, "emission_width_at_300_K_eV": 0.47}}, "structure": {"cell": {"a": 4.259, "c": 11.794}, "sites": [["Mg", "2g", 0, 0.5, 0.1467], ["Mg", "2g", 0, 0.5, 0.6077], ["Te", "1a", 0, 0, 0], ["Se", "2f", 0.5, 0.5, 0.2702], ["S", "1d", 0, 0, 0.5]], "relaxed_in": "r²SCAN+rVV10", "starting_structure": "a calculated one, made by putting other elements into a structure from the Materials Project or the Crystallography Open Database and relaxing it with the learned potential PET-OMat"}, "ground_state": {"method": "r²SCAN+rVV10", "program": "our DFT code", "energy_above_hull_meV_per_atom": 48, "magnetic_order": "none"}, "notes_on_the_results": {"notes": ["Aligned by the mean electrostatic potential, HSE06's valence-band top lies 0.30 eV below r²SCAN+rVV10's, and its conduction-band bottom 0.03 eV above r²SCAN+rVV10's, whose gap is 2.53 eV with the supercell's settings. These values leave out spin–orbit coupling, which narrows the ground state's gap by 0.05 eV. Unless it is said below, a deep level stays put while those edges move, so its depth changes by that edge's shift.", "At the level (0/−1) the hole is localised on a single N (one with 4 Mg neighbours). Its energy is taken from the orbital that it empties, in the distorted cell with that orbital filled, since r²SCAN would spread it out, and moves with the valence-band top from r²SCAN to HSE06. It isn't known whether the defect can turn positive, since no starting structure put a second hole into the first one's distortion.", "At a charge of −1, it has 4 Mg at 2.04 Å, where S had 4 Mg at 2.48 Å. At a charge of 0 the defect has the localised hole. 76% of its orbital is on one N. The N's 4 bonds to Mg, of 2.04 Å, lengthen by 0.12 Å.", "These energies put the crystal 48 meV per atom above its competing phases of other formulas, so it is taken as level with them, which narrows the chemical potentials' range or fixes them.", "At a charge of 0 the defect can capture an electron from the conduction-band bottom, which frees 2.25 eV. The atoms then move, by 2.8 amu^½ Å in mass-weighted distance, and give 0.66 eV to phonons, so the emission peaks at 1.59 eV. Of that relaxation, 0.15 eV is the correction for the cell's size, mostly for the ions' polarisation beyond it. The motion and its forces are only those within the cell. By the forces that set off that motion, the phonons' mean energy is 38 meV, and so the Huang–Rhys factor is 17. That makes the band 0.37 eV wide at half its height in the cold, and 0.47 eV at 300 K. The two states' parabolas cross 0.96 eV up, which is the classical barrier to capture without light. Any error in HSE06's gap passes into these energies. Stiff modes rule the phonons' mean energy, so the Huang–Rhys factor is a lower bound. In our tests in GaN, this method's emission peaks were 0.15 to 0.9 eV too low.", "With the Fermi level at the valence-band top, the formation energy is 3.54 eV at a charge of +1. By these runs that charge is never stable, and in a larger cell the defect may not keep it.", "N₂ is taken as no richer than at 1000 K and 1 bar, and all else is at 0 K. With the Fermi level less than 0.36 eV below the conduction-band bottom its energy is below zero, so it would form until it had pushed the Fermi level back.", "Only the nearest neighbours are listed, so longer bonds may be left out. HSE06 often makes so wide a gap too narrow, by a few tenths of an eV or, in the widest, by over 2 eV, so levels may lie further from one edge or both than is given, and one just inside the true gap may be missed. The edges' error also passes into the formation energies of charged states, and of those with a shallow or localised carrier."]}, "run_times": {"this_property": ["Our DFT code, r²SCAN single point, 2 runs (8 atoms): 8 s (50 k-points) and 14 s (196 k-points) on 4 vCPUs (AMD EPYC).", "Our DFT code, r²SCAN single point with band energies, 2 runs (8 atoms, 50 k-points): 8 s (bands at 11 k-points) and 14 s (bands at 41 k-points) on 4 vCPUs (AMD EPYC).", "Our DFT code, HSE06 single point with band energies (8 atoms, 50 k-points, bands at 3 k-points): 52 s on 16 vCPUs (AMD EPYC).", "Our DFT code, r²SCAN single point with band energies (8 atoms, 147 k-points, bands at 4 k-points): 11 s on 4 vCPUs (AMD EPYC).", "Our DFT code, r²SCAN DFPT Γ-point phonons, permittivity and Born charges with their ground state (8 atoms, 100 k-points, further k-points of its own for the field's response): 35 s on 16 vCPUs (AMD EPYC).", "pydefect, finite-size charge corrections, 12 runs: 2 to 4 s each on 4 vCPUs (AMD EPYC), summing to 36 s.", "Its runs, timed or not, include those on the perfect crystal, and any on an element, but not those behind its hull of competing phases."]}}